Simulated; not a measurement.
{"formula": "CaTiO3", "space_group": "Pnma", "property": "point defect", "of": {"defect": "Cl on O's site", "site": ["O", "4c", 0.481, 0.25, 0.5768]}, "method": {"name": "r²SCAN supercell at one k-point, searched from several starting structures in PBEsol, relaxed in VASP, given its energies by single points in our DFT code, corrected for its size, and set against HSE06's band edges", "program": "VASP 6.6.1 for the supercells' structures, with our DFT code for their energies, our DFT code for the band edges and the permittivity, and pydefect 0.10.1 for the correction", "known_error": "Twenty donors' levels were 0.15 eV from measured ones on average, but the seven deeper than 0.1 eV were 0.4 off and the worst 1.4; formation energies were 0.5 eV off for Schottky and Frenkel pairs, nearly all in halides, and a like calculation of neutral oxygen vacancies was 0.8 eV off. All those tests but the oxygen vacancies' had VASP's energies for the supercells, and not our DFT code's. The cells weren't relaxed again in our DFT code, which would usually change the energies only slightly."}, "notes": ["Only the nearest neighbours are listed, so longer bonds may be left out. In such a compound of Ti, HSE06's gap may be too wide as well as too narrow, and the levels' depths err with it. The edges' error also passes into the formation energies of charged states, and of those with a shallow or localised carrier.", "The remaining notes are on the crystal's structure and ground state.", "The gap in r²SCAN is typically 20 to 30% too narrow, by our tests."], "caution": "Some of these results are doubtful; see the notes after them.", "structure": {"cell": {"a": 5.451, "b": 7.624, "c": 5.362}, "sites": [["Ca", "4c", 0.042, 0.25, 0.4913], ["Ti", "4a", 0, 0, 0], ["O", "4c", 0.481, 0.25, 0.5768], ["O", "8d", 0.21, 0.5403, 0.7094]], "relaxed_in": "r²SCAN", "starting_structure": "a measured one from the Crystallography Open Database"}, "values": {"host_band_gap_eV": 3.92, "stable_charges": [1, 0], "further_charges_may_be_stable": true, "transition_levels": [{"charges": "+1/0", "above_valence_band_eV": 3.92, "below_conduction_band_eV": 0.0, "kind": "shallow donor"}], "formation_energy_with_fermi_level_at_valence_band_top_eV": {"+1": -1.56, "0": 2.36}, "formation_energy_with_fermi_level_in_mid_gap_eV": 0.4, "growth_for_these_energies": {"favours_the_defect": "most", "chemical_potentials_from_elements_at_0_K_eV": {"Cl": -2.9, "O": -4.6}, "in_equilibrium_with": ["solid CaCl₂ from the Materials Project", "solid TiO from the Materials Project"]}}, "ground_state": {"method": "r²SCAN", "program": "our DFT code", "energy_above_hull_meV_per_atom": 0, "magnetic_order": "none"}, "notes_on_the_results": {"notes": ["By its imaginary polar vibration the perfect crystal would distort at 0 K, and these numbers are for the undistorted form.", "Charges from +1 to −1 were calculated, in a supercell of 80 atoms whose images lie 10.7 Å apart. There, at one mean-value k-point, away from Γ, VASP relaxed nine defect structures with PBEsol, and then, with r²SCAN, the best at each charge that the defect held. A relaxation stops, often at its first step in the second functional, once it is predicted to gain under 4 meV more in the first or 8 meV in the second, and that gain is counted. One that runs out of steps may have up to 50 meV left. The size correction (after Kumagai and Oba) uses a static permittivity taken as over 200. In our DFT code's perturbation theory with r²SCAN a polar vibration is imaginary, at 34i cm⁻¹, so the crystal has no static permittivity of its own, and that vibration is taken as real and very soft. Of two sites it is on the one that is lowest at a charge of +1, by 0.08 eV in PBEsol. Its other charges were started only there, and on another site its levels may differ.", "Aligned by the mean electrostatic potential, HSE06's valence-band top lies 0.67 eV below r²SCAN's, and its conduction-band bottom 0.44 eV above r²SCAN's, whose gap is 2.81 eV with the supercell's settings. Unless it is said below, a deep level stays put while those edges move, so its depth changes by that edge's shift.", "The formation energies and levels are from single points in our DFT code with r²SCAN, at the same k-point, on the structures that VASP relaxed: the perfect cell's and the defect's at a charge of +1. The elements' energies are our DFT code's too, as the chemical potentials are. The structures, the spins, the orbitals that decide which states count and the band masses are VASP's. So are r²SCAN's own gap and band edges above.", "The level (+1/0) is shallow: no deeper state of its electron was found by a search that began in PBEsol, and a hydrogen-like model with a calculated band mass of 0.87 free-electron masses binds it by under 0.01 eV.", "At a charge of +1, it has 2 Ti at 2.32 Å, 3 Ca at 2.52 to 2.99 Å and 2 O at 2.80 Å, where O had 2 Ti at 1.95 Å, 3 Ca at 2.34 to 3.09 Å and 2 O at 2.79 Å, and lies 0.3 Å off the site.", "At a charge of −1 the extra electrons spread widely from each of the search's usual starting structures that settled in PBEsol, whose conduction band lies too low. So four distorted starting structures were relaxed again at a k-point where that band lies 0.23 eV higher. None gave a settled structure with those electrons localised in the gap. A DX centre isn't ruled out.", "Cl₂ and O₂ are taken as no richer than at 1000 K and 1 bar, and all else is at 0 K. With the Fermi level less than 1.56 eV above the valence-band top its energy is below zero, so it would form until it had pushed the Fermi level back."]}, "run_times": {"this_property": ["Our DFT code, r²SCAN single point, 3 runs: from 8 s (20 atoms, 36 k-points) to 87 s (80 atoms, 1 k-point) on 4 vCPUs, summing to 2.0 min.", "Our DFT code, HSE06 single point with band energies (20 atoms, 54 k-points, bands at 3 k-points): 67 s on 16 vCPUs (AMD EPYC).", "Our DFT code, r²SCAN single point with band energies (20 atoms, 96 k-points, bands at 4 k-points): 17 s on 4 vCPUs (AMD EPYC).", "Our DFT code, r²SCAN DFPT Γ-point phonons, permittivity and Born charges with their ground state (20 atoms, 72 k-points, further k-points of its own for the field's response): 75 s on 16 vCPUs (AMD EPYC).", "Our DFT code, r²SCAN DFPT Γ-point phonons with their ground state (20 atoms, 280 k-points): 2.1 min on 16 vCPUs (AMD EPYC).", "pydefect, finite-size charge corrections, 9 runs: 1 to 3 s each on 4 vCPUs, summing to 18 s.", "Its runs, timed or not, include those on the perfect crystal, and any on an element, but not those behind its hull of competing phases."]}}